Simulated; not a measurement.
{"formula": "BeZnSn2As4", "space_group": "I-42m", "property": "surface energy and band edges", "of": {"face": "(1 1 0)", "terminations": ["As, with 2 Sn at 0.11 Å beneath it as cut", "BeZnAs2, with As at 1.93 Å beneath it as cut"]}, "method": {"name": "r²SCAN on a slab, with HSE06 for the band edges that are marked so", "program": "dft", "known_error": "We haven't tested such a face's values against measurement."}, "notes": ["The surface stress is rough: in our test on one face of a metal, it went from 0.8 to 1.9 N/m with the mesh and the thickness.", "The cut breaks 4.3 Sn–As (2.62 Å), 2.2 Be–As (2.28 Å) and 2.2 Zn–As (2.47 Å) bonds per nm², for the two new faces together.", "The slab's two sides differ, so its energy and stress are their means, and any pair of numbers is in the order of the terminations.", "The slab is bare and stoichiometric. A learned potential (PET-OMat) chose its cut and starting positions, from which r²SCAN relaxed it, with its middle held. A reconstruction may have been missed.", "The remaining notes are on the crystal's structure and ground state.", "With spin–orbit coupling a gap in r²SCAN is usually too narrow, so it needn't be nearer the real one than the gap without."], "caution": "Some of these results are doubtful; see the notes after them.", "values": {"mean_surface_energy_J_per_m2": 0.88, "ionisation_energy_eV": null, "electron_affinity_eV": null, "mean_tensile_surface_stress_averaged_over_directions_N_per_m": 0.6, "outer_atoms_move_out_from_slab_middle_A": [{"As": 0.19}, {"Be": -0.46, "Zn": -0.41, "As": 0.14}]}, "structure": {"cell": {"a": 5.781, "c": 11.359}, "sites": [["Be", "2a", 0, 0, 0], ["Zn", "2b", 0, 0, 0.5], ["Sn", "4d", 0, 0.5, 0.25], ["As", "8i", 0.2364, 0.2364, 0.1066]], "relaxed_in": "r²SCAN", "starting_structure": "a calculated one from the Alexandria database", "slab": {"atoms": 40, "thickness_A": 20.4, "surface_cell": {"a": 7.0, "b": 7.0, "gamma": 108.5}}}, "ground_state": {"method": "r²SCAN", "program": "dft", "energy_above_hull_meV_per_atom": 4, "magnetic_order": "none"}, "notes_on_the_results": {"notes": ["Once relaxed, the slab seems to have an electric field inside, which tilts its levels from one face to the other. So its levels are unreliable, and aren't given as values.", "The slab has no gap, because its faces have states of their own or charge passes between them. Moments or a larger reconstruction could open a gap and lower the energy.", "The values leave out spin–orbit coupling, which takes the crystal's gap from 0.48 to 0.37 eV, and can move both band edges.", "Another cut of this face gives 0.93 J/m², as the mean of its two sides.", "The remaining notes are on the crystal's structure and ground state.", "In r²SCAN, a gap as narrow as this crystal's is often half the real one, or less."]}, "run_times": {"this_property": ["The learned potential PET-OMat, first guess at the structure, which DFT may not use (8 atoms): 10 s on 4 vCPUs (Intel Xeon).", "The learned potential PET-OMat, screening and relaxations of candidate slabs, 4 runs (at most 128 atoms): from 54 s (1 face) to 4.4 min (13 faces) on 16 vCPUs, summing to 7.8 min.", "r²SCAN single point, 34 runs: from 14 s (16 atoms, 135 k-points) to 5.8 min (128 atoms, 21 k-points, cell with vacuum) on 16 vCPUs (AMD EPYC), summing to 53 min.", "r²SCAN single point, 10 runs: from 17 s (8 atoms, 175 k-points) to 2.4 min (8 atoms, 1,040 k-points) on 4 vCPUs (AMD EPYC), summing to 7.7 min.", "r²SCAN relaxation in a fixed cell, 12 runs (cell with vacuum): from 32 s (24 atoms, 16 k-points, 6 steps) to 4.9 min (80 atoms, 18 k-points, 7 steps) on 16 vCPUs (AMD EPYC), summing to 22 min.", "r²SCAN single point with band energies, 3 runs (64 atoms, cell with vacuum): from 1.9 min (16 k-points, bands at 16 k-points) to 2.7 min (15 k-points, bands at 17 k-points) on 16 vCPUs (AMD EPYC), summing to 6.9 min.", "r²SCAN single point with band energies, 2 runs (8 atoms, bands at 1 k-point): 7 s (75 k-points) and 9 s (5×5×5 k-mesh) on 4 vCPUs (AMD EPYC).", "HSE06 single point with band energies (8 atoms, 75 k-points, bands at 2 k-points): 17 s on 16 vCPUs (AMD EPYC).", "HSE06 single point, 5 runs (cell with vacuum): from 75 s (24 atoms, 9 k-points) to 5.0 min (48 atoms, 6 k-points) on 16 vCPUs (AMD EPYC), summing to 15 min.", "Together these used 28 vCPU-hours.", "These runs were for 8 cuts of its faces together."]}}